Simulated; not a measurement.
{"formula": "Ti3Nb3Sn2", "space_group": "R32", "property": "plasma frequency and Fermi velocity", "method": {"name": "r²SCAN", "program": "The DFT code and BoltzTraP2 26.3.1", "known_error": "In our tests on 28 metals, its plasma frequencies missed the measured ones by 13% in the median and were mostly too high, most of all in the magnets Fe and FeSn, at 1.7 and 2.6 times the measured."}, "notes": ["BoltzTraP2 interpolated the bands from 170 irreducible k-points. The sums over the Fermi surface are at 300 K, without spin–orbit coupling. The plasma frequency is Drude's, unscreened. All electrons are taken to have one mean free path λ, which isn't calculated. Correlations that make electrons heavier are left out.", "These are the figures of the magnetic order that is given, and can change much with that order."], "caution": "The crystal's structure or ground state is in some doubt; see the notes after the results.", "structure": {"cell": {"a": 7.444, "c": 9.146}, "sites": [["Ti", "9d", 0.7417, 0, 0], ["Nb", "9e", 0.2428, 0, 0.5], ["Sn", "6c", 0, 0, 0.2443]], "relaxed_in": "r²SCAN", "starting_structure": "a calculated one from the Materials Project"}, "values": {"plasma_frequency_eV": 3.05, "rms_fermi_velocity_1e5_m_per_s": 2.31, "resistivity_times_mean_free_path_1e-16_ohm_m2": 13.2, "lowest_plasma_frequency_eV": 3.0, "highest_plasma_frequency_eV": 3.16, "resistivity_times_mean_free_path_along_best_axis_1e-16_ohm_m2": 12.1, "resistivity_times_mean_free_path_along_worst_axis_1e-16_ohm_m2": 13.8, "spin_polarisation_of_current_percent": 11}, "ground_state": {"method": "r²SCAN", "program": "dft", "energy_above_hull_meV_per_atom": 44, "magnetic_order": "ferromagnetic"}, "notes_on_the_results": {"notes": ["The plasma frequency is 3.00 eV in the ab plane and 3.16 along c, with a root mean square of 3.05.", "The resistivity times λ is 13.8 × 10⁻¹⁶ Ω m² in the ab plane and 12.1 along c, with a harmonic mean of 13.2.", "The mean plasma frequency is 2.27 eV for the majority spin and 2.04 eV for the minority spin, which add in squares. In these sums the two spins have 0.67 and 0.55 states per eV and atom, with root-mean-square velocities of 2.32 and 2.31 × 10⁵ m/s. With one relaxation time, the current's spin polarisation is 11%, in favour of the majority spin.", "The remaining notes are on the crystal's structure and ground state.", "DFT often gives a metal weak moments that the real one lacks, so this one's may not be real."]}, "run_times": {"this_property": ["r²SCAN single point with band energies, 3 runs (8 atoms, 864 k-points, spin-polarised): from 21 s (bands at 58 k-points) to 36 s (bands at 320 k-points) on 16 vCPUs (AMD EPYC), summing to 85 s.", "BoltzTraP2, band interpolation and Boltzmann transport, 2 runs (8 atoms): 5 s (14 bands, 58 irreducible k-points) and 5 s (16 bands, 170 irreducible k-points) on 4 vCPUs (AMD EPYC).", "Together these used 23 vCPU-minutes."]}}